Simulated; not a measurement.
{"title": "H* + H* → H₂(g), at the two atoms of the upper terrace's last dimer (Si–H and Si–H) on H-covered Si(001)-2×1 with rebonded SB steps", "sort": "recombinative desorption", "process": "epitaxy on Si from the vapour, or its doping, pretreatment or contamination", "equation": "H* + H* → H₂(g)", "surface": "H-covered Si(001)-2×1 with rebonded SB steps: a strip of the top layer, three dimers long, that repeats every eight surface spacings. The steps cross its dimer rows, and the lower terrace's first atoms are bonded to their edges. Each dangling bond bears H. The site is the two atoms of the upper terrace's last dimer (Si and Si), which each bear H. In the equation, * marks a group on the surface.", "series": [{"series": "recombinative desorption, as the site changes (reaction: H* + H* → H₂(g); crystal: Si; face: (001)-2×1 with rebonded SB steps; cover of the other sites: H)", "what_changes": "the site", "here": "at the two atoms of the upper terrace's last dimer (Si–H and Si–H)"}, {"series": "recombinative desorption, as the cover of the other sites changes (reaction: H* + H* → H₂(g); crystal: Si; face: (001)-2×1 with rebonded SB steps; at the two atoms of the upper terrace's last dimer (Si–H and Si–H))", "what_changes": "the cover of the other sites", "here": "H"}, {"series": "recombinative desorption, as the reaction changes (crystal: Si; face: (001)-2×1 with rebonded SB steps; cover of the other sites: H; site: the two atoms of the upper terrace's last dimer)", "what_changes": "the reaction", "here": "H* + H* → H₂(g), at the two atoms of the upper terrace's last dimer (Si–H and Si–H)"}, {"series": "recombinative desorption, as the site's atoms change (reaction: H* + H* → H₂(g); crystal: Si; face: (001)-2×1 with rebonded SB steps; cover of the other sites: H; site: the two atoms of the upper terrace's last dimer)", "what_changes": "the site's atoms", "here": "at the two atoms of the upper terrace's last dimer (Si–H and Si–H)"}], "method": {"slab": "The slab has 7 atomic layers, and was built at the bulk's r²SCAN+rVV10 lattice constants. Its lowest two layers are held, as is the underside's ending of H. The top's reconstruction and cover were chosen, and weren't tested against others. For this record DFT relaxed all but the 128 held atoms of the slab's 296 (Si₂₀₄H₉₂), in a periodic cell of 15.37 by 30.75 Å at 90° (4.73 nm²) that is 25 Å high.", "dft": "Plane-wave PAW DFT in our DFT code, with a cutoff of 510 eV (around which the plane waves fade out), the single k-point (0.25, 0.25), Gaussian smearing of 0.02 eV and a dipole correction. Each gas is one molecule in a box, at the same cutoff. Structures were converged on r²SCAN+rVV10's own forces, to 0.03 eV/Å unless a doubt says otherwise, by our optimiser, in which a learned potential only chooses the next point. Each energy is then a single point with a search for lower electronic states, magnetic ones included. The values in HSE06-D3(BJ), rev-vdW-DF2 and RPBE are such single points on r²SCAN+rVV10's structures, and not those methods' own minima or saddles. RPBE has no dispersion term, so can put a state that dispersion binds, as it does a large adsorbed molecule, far too high.", "search": "Paths were searched with the potential PET-MAD (PET-MAD-S 1.6, learned from r²SCAN without spin), with D3(BJ) added. From 3 choices of reacting atoms it relaxed 96 poses with the bonds half made, tried to climb from 3 of them to saddles, and drove the bonds from 10 other starts, and found 13 paths, repeats included. 3 of the lowest paths were then tried in DFT. The record gives one that runs downhill from the gas if there is one, and otherwise the lowest, preferring those without side reactions. Each saddle has a negative curvature in DFT, and was followed down on both sides. A lower path, or another reaction altogether, may exist.", "clusters": "A value “on a cluster” is the slab's in HSE06-D3(BJ), plus the named method's less HSE06-D3(BJ)'s on H14Si9, which is cut from each structure around the reacting atoms, with H on its 12 cut bonds. A gas is its own cluster. Those runs are our DFT code's, all-electron and scalar-relativistic, with the functionals in x2c-TZVPPall with added diffuse functions, and with no counterpoise correction. CCSD(T) is on restricted Hartree–Fock orbitals, with a frozen core and frozen natural orbitals, in x2c-TZVPPall, and MP2 adds the step to x2c-QZVPPall with diffuse functions, without extrapolating. Whatever the cluster leaves out, such as most of a molecule's binding by dispersion, stays the hybrid's. As a test of the cut, the change from r²SCAN+rVV10 to HSE06-D3(BJ) in the barrier differs by 0.02 eV between cluster and slab, or 1% of that value.", "zero_point_terms": "They are harmonic, from the vibrations of 8 atoms at and around the reacting bonds, with all the others held. Each is for r²SCAN+rVV10's own states, and needn't suit a method whose value is between others."}, "known_errors": ["This sort of step missed our check against measurements. Against 6 measured barriers to the desorption of H₂ from Si, Ge and diamond, and of HCl and HBr from Ge, with zero-point terms added and the lowest of our mechanisms for each, r²SCAN+rVV10 was off by 0.33 eV on average (15% of their mean size), and too high in 4. On the same structures the error was 0.34 eV (15%) in HSE06-D3(BJ), 0.43 eV (19%) in rev-vdW-DF2, 0.49 eV (21%) in RPBE. Of 8 differences over 0.3 eV between those cases, r²SCAN+rVV10 had the right sign in 8, and was off by 0.63 eV (39%) on average. Most of the references rest on desorption peaks with an assumed prefactor, and are uncertain by about 15%. The largest misses, on diamond, are each for one mechanism. ", "In 94 random steps of this kind, a second search with two to four times the tries found a path more than 0.1 eV lower, or one with no barrier, in 6, where barriers averaged 1.0 eV. Six slower ones hadn't ended, and neither search can find a mechanism that wasn't among its routes.", "On our structures, mostly of non-metals, VASP's single points repeated 133 of r²SCAN+rVV10's barriers to 0.008 eV on average (1% of their mean size), and 159 reaction energies to 0.012 eV (1%). A finer k-mesh moved such values by under 0.01 eV on average (under 1%), and by 0.17 eV at most.", "Energies are electronic ones, extrapolated to no smearing, with no zero-point, thermal or entropy terms and no spin–orbit coupling. They hold for this slab and coverage, and the slab's size wasn't varied for this case."], "doubts": ["Some of these results are doubtful; see the notes after them."], "reacting_bonds": {"site_and_mechanism": "the two groups join and leave", "bonds_to_form": ["H295–H296"], "bonds_to_break": ["Si3–H295", "Si4–H296"], "pairs_that_the_search_drew_together": ["Si3–H296"]}, "outcome": "One saddle was found on the path.", "values": [{"quantity": "barrier", "definition": "The energy of the saddle less that of the surface before the step.", "eV": {"r²SCAN+rVV10": 2.61, "CCSD(T) on a cluster": 2.81, "HSE06-D3(BJ)": 2.58, "rev-vdW-DF2": 2.42, "RPBE": 2.44, "ωB97M-V on a cluster": 2.8}, "agreement": "The slab's 3 methods with dispersion span 0.19 eV, or 7% of r²SCAN+rVV10's value.", "zero_point_term_to_add_eV": {"r²SCAN+rVV10": -0.09}}, {"quantity": "reverse barrier", "definition": "The energy of the saddle less that of the path's end.", "eV": {"r²SCAN+rVV10": 0.53, "CCSD(T) on a cluster": 0.81, "HSE06-D3(BJ)": 0.55, "rev-vdW-DF2": 0.59, "RPBE": 0.64, "ωB97M-V on a cluster": 0.6}, "agreement": "The slab's 3 methods with dispersion span 0.06 eV, or 11% of r²SCAN+rVV10's value.", "zero_point_term_to_add_eV": {"r²SCAN+rVV10": 0.05}}, {"quantity": "reaction energy", "definition": "The energy of the products apart less that of the surface before the step. It's negative where the step releases energy. The surface after is the lowest of 3 relaxed forms.", "eV": {"r²SCAN+rVV10": 2.09, "CCSD(T) on a cluster": null, "HSE06-D3(BJ)": 2.09, "rev-vdW-DF2": 1.89, "RPBE": 1.83, "ωB97M-V on a cluster": null}, "agreement": "The slab's 3 methods with dispersion agree on the sign, and span 0.20 eV, or 10% of r²SCAN+rVV10's value. RPBE, without dispersion, has the same sign as r²SCAN+rVV10.", "zero_point_term_to_add_eV": {"r²SCAN+rVV10": -0.16}}, {"quantity": "reaction energy before anything leaves", "definition": "The energy of the path's end less that of the surface before the step.", "eV": {"r²SCAN+rVV10": 2.07, "CCSD(T) on a cluster": 1.99, "HSE06-D3(BJ)": 2.04, "rev-vdW-DF2": 1.83, "RPBE": 1.81, "ωB97M-V on a cluster": 2.2}, "agreement": "The slab's 3 methods with dispersion agree on the sign, and span 0.24 eV, or 12% of r²SCAN+rVV10's value. RPBE, without dispersion, has the same sign as r²SCAN+rVV10.", "zero_point_term_to_add_eV": {"r²SCAN+rVV10": -0.14}}, {"quantity": "desorption energy of what leaves", "definition": "The energy of the products apart less that of the path's end. It includes the surface's relaxation afterwards, and no barrier to it was searched for.", "eV": {"r²SCAN+rVV10": 0.02, "CCSD(T) on a cluster": null, "HSE06-D3(BJ)": 0.06, "rev-vdW-DF2": 0.06, "RPBE": 0.02, "ωB97M-V on a cluster": null}, "agreement": "The slab's 3 methods with dispersion agree on the sign, and span 0.04 eV.", "zero_point_term_to_add_eV": {"r²SCAN+rVV10": -0.02}}], "rate_constants": {"about": "log₁₀ of rates in s⁻¹ over one saddle at one site, by harmonic transition-state theory. Each takes its method's energies, and r²SCAN+rVV10's quantum vibrations of the atoms that the zero-point terms cover, with those under 50 cm⁻¹ raised to that. The spread is that of the methods with dispersion. It isn't the whole error, since tunnelling, other paths, anharmonic motion and the other atoms' entropy are left out. None is given where a barrier is too low for the theory, or from a molecule that the method binds by under 3kT. They haven't been checked against measurements, and aren't rates of growth or etching.", "tables": [{"of": "From the surface before the step over the saddle.", "rates": [{"celsius": 400, "log10_per_second": {"r²SCAN+rVV10": -5.6, "CCSD(T) on a cluster": -7.1, "HSE06-D3(BJ)": -5.4, "rev-vdW-DF2": -4.2, "RPBE": -4.4, "ωB97M-V on a cluster": -7.0}, "spread_in_decades": 2.9}, {"celsius": 600, "log10_per_second": {"r²SCAN+rVV10": -1.2, "CCSD(T) on a cluster": -2.3, "HSE06-D3(BJ)": -1.0, "rev-vdW-DF2": -0.1, "RPBE": -0.2, "ωB97M-V on a cluster": -2.3}, "spread_in_decades": 2.2}, {"celsius": 800, "log10_per_second": {"r²SCAN+rVV10": 1.6, "CCSD(T) on a cluster": 0.7, "HSE06-D3(BJ)": 1.7, "rev-vdW-DF2": 2.4, "RPBE": 2.3, "ωB97M-V on a cluster": 0.7}, "spread_in_decades": 1.7}, {"celsius": 1000, "log10_per_second": {"r²SCAN+rVV10": 3.5, "CCSD(T) on a cluster": 2.7, "HSE06-D3(BJ)": 3.6, "rev-vdW-DF2": 4.2, "RPBE": 4.1, "ωB97M-V on a cluster": 2.7}, "spread_in_decades": 1.5}]}]}, "notes": ["CCSD(T) on a cluster gave no energy for the surface after the step. A closed shell or a doublet on the cluster can't stand for the slab's spin.", "ωB97M-V on a cluster gave no energy for the surface after the step. A closed shell or a doublet on the cluster can't stand for the slab's spin."], "states": {"about": "All of these are r²SCAN+rVV10's, unless a key names another method. An atom's number is its place in the cell, and a bonded neighbour is any atom within about 1.3 times the sum of the covalent radii, which at a saddle can be a mere contact. Energies count from the surface before the step, with any arriving gas far away. An imaginary wavenumber is from DFT's curvature along a direction that the optimiser's model gave, so its size is a lower limit. Stiff vibrations are the harmonic ones above 1300 cm⁻¹, of the atoms around the reacting bonds alone. Bader's charges are left out where their basins were doubtful, and on a slab with covalent bonds between like atoms, where their signs can mislead. Löwdin's are on another scale, and are too positive by the electrons that their orbitals miss, as their mean shows. Atoms' moments are Hirshfeld's. A slab's gap and edges are those of the whole thin slab at its k-points, surface states and underside included, so they aren't the material's own. Those points omit Γ, so they can overstate even the slab's gap, and serve only to compare states. Where a molecule has no bound empty level, its LUMO is a state of its box. The dipole is the whole cell's, and is positive where its positive end is on top.", "in_order": [{"state": "the surface before the step", "is": "a minimum", "energy_eV": 0.0, "lengths_Å": {"H295–H296": 3.39, "Si3–H295": 1.49, "Si4–H296": 1.49, "Si3–H296": 3.23}, "stiff_vibrations_per_cm": [2148, 2155], "bonded_neighbours_Å": {"Si3": "H295 1.49, Si4 2.42, Si27 2.44, Si31 2.45", "Si4": "H296 1.49, Si3 2.42, Si28 2.44, Si32 2.45", "H295": "Si3 1.49", "H296": "Si4 1.49"}, "loewdin_charges_e": {"Si3": 0.16, "Si4": 0.16, "H295": -0.04, "H296": -0.04, "mean of all atoms": 0.04}, "gap_eV": {"r²SCAN+rVV10": 1.42, "HSE06-D3(BJ)": 1.85}, "band_edges_from_the_vacuum_eV": {"r²SCAN+rVV10": {"highest_filled": -5.29, "lowest_empty": -3.87}, "HSE06-D3(BJ)": {"highest_filled": -5.52, "lowest_empty": -3.67}}, "dipole_e_Å": 0.47}, {"state": "the path's start", "is": "a minimum", "energy_eV": 0.0, "lengths_Å": {"H295–H296": 3.4, "Si3–H295": 1.49, "Si4–H296": 1.49, "Si3–H296": 3.24}}, {"state": "the saddle", "is": "a saddle", "energy_eV": 2.61, "lengths_Å": {"H295–H296": 0.92, "Si3–H295": 1.72, "Si4–H296": 2.18, "Si3–H296": 1.77}, "angles_deg": {"Si3–H295–H296": 78, "Si4–H296–H295": 146}, "imaginary_wavenumber_per_cm": 683, "stiff_vibrations_per_cm": [1382, 2093], "bonded_neighbours_Å": {"Si3": "H295 1.72, H296 1.77, Si4 2.40, Si27 2.43, Si31 2.46", "Si4": "Si3 2.40, Si32 2.47, Si28 2.48", "H295": "H296 0.92, Si3 1.72", "H296": "H295 0.92, Si3 1.77"}, "loewdin_charges_e": {"Si3": 0.25, "Si4": -0.21, "H295": 0.06, "H296": 0.15, "mean of all atoms": 0.04}, "gap_eV": {"r²SCAN+rVV10": 1.02, "HSE06-D3(BJ)": 1.39}, "dipole_e_Å": 0.51}, {"state": "the path's end", "is": "a minimum", "energy_eV": 2.07, "lengths_Å": {"H295–H296": 0.74, "Si3–H295": 3.73, "Si4–H296": 4.73, "Si3–H296": 3.51}, "stiff_vibrations_per_cm": [4406], "bonded_neighbours_Å": {"Si3": "Si4 2.25, Si27 2.40, Si31 2.41", "Si4": "Si3 2.25, Si32 2.42, Si28 2.43", "H295": "H296 0.74", "H296": "H295 0.74"}, "loewdin_charges_e": {"Si3": 0.1, "Si4": -0.05, "H295": 0.04, "H296": 0.04, "mean of all atoms": 0.04}, "moments_muB": {"cell": 0.0, "Si4": 0.18, "Si3": -0.15}, "gap_eV": {"r²SCAN+rVV10": 0.88, "HSE06-D3(BJ)": 1.19}, "dipole_e_Å": 0.43}, {"state": "the surface after the step", "is": "a minimum", "bonded_neighbours_Å": {"Si3": "Si4 2.26, Si27 2.40, Si31 2.41", "Si4": "Si3 2.26, Si28 2.42, Si32 2.42"}, "loewdin_charges_e": {"Si3": 0.04, "Si4": -0.01, "mean of all atoms": 0.04}, "moments_muB": {"cell": 0.0, "Si4": 0.32, "Si3": -0.3}, "gap_eV": {"r²SCAN+rVV10": 0.92, "HSE06-D3(BJ)": 1.23}, "band_edges_from_the_vacuum_eV": {"r²SCAN+rVV10": {"highest_filled": -4.82, "lowest_empty": -3.9}, "HSE06-D3(BJ)": {"highest_filled": -4.94, "lowest_empty": -3.71}}, "dipole_e_Å": 0.43}, {"state": "the leaving gas", "is": "a molecule of H₂", "lengths_Å": {"H295–H296": 0.74}, "stiff_vibrations_per_cm": [4429], "bonded_neighbours_Å": {"H295": "H296 0.74", "H296": "H295 0.74"}, "loewdin_charges_e": {"H295": 0.04, "H296": 0.04, "mean of all atoms": 0.04}, "homo_lumo_gap_eV": {"r²SCAN+rVV10": 10.91, "HSE06-D3(BJ)": 11.49}}]}, "structures": {"about": "Positions in Å of the reacting groups and the atoms that hold them, with the vacuum along +z. The slab is periodic in its plane, so two bonded atoms may be printed a cell apart. The minima and saddles are r²SCAN+rVV10's.", "the path's start": "Si3 8.40 15.07 14.90; Si4 10.82 15.07 14.90; Si27 7.75 13.13 13.57; Si28 11.47 13.13 13.57; Si31 7.80 17.18 13.80; Si32 11.42 17.18 13.80; H295 7.91 15.07 16.31; H296 11.31 15.07 16.31", "the saddle": "Si3 8.57 15.08 14.59; Si4 10.93 15.07 15.08; Si27 7.74 13.04 13.54; Si28 11.47 13.16 13.59; Si31 7.80 17.27 13.78; Si32 11.42 17.14 13.83; H295 8.18 15.11 16.26; H296 9.10 15.11 16.27", "the path's end": "Si3 8.58 15.09 14.51; Si4 10.81 15.08 14.82; Si27 7.73 13.05 13.57; Si28 11.48 13.11 13.57; Si31 7.79 17.26 13.82; Si32 11.42 17.21 13.82; H295 6.33 15.05 17.49; H296 7.05 15.08 17.67"}, "notes_on_the_results": {"doubts": ["In at least one state a bare dimer is flat, with opposed spins, where the clean face's are buckled. "]}, "run_times": ["relaxations with the learned potential PET-MAD and D3(BJ) (296 atoms): 39 s on 8 vCPUs (Intel Xeon).", "search for the step's paths with the learned potential PET-MAD and D3(BJ) (296 atoms): 1,827 s on 16 vCPUs (AMD EPYC).", "r²SCAN+rVV10 relaxation in our DFT code, with the learned potential PET-MAD choosing the steps, 4 runs (294 to 296 atoms): 193 to 2,190 s each on 16 vCPUs (AMD EPYC, Intel Xeon).", "a run of our DFT code that needed more memory, 8 runs (294 to 296 atoms): 185 to 706 s each on 16 vCPUs (AMD EPYC).", "r²SCAN+rVV10 single point in our DFT code, with a search for lower electronic states, 6 runs (294 to 296 atoms): 211 to 1,864 s each on 32 vCPUs (AMD EPYC, Intel Xeon).", "r²SCAN+rVV10 search for saddles and their ends in our DFT code, with the learned potential PET-MAD choosing the steps (296 atoms): 7,425 s on 16 vCPUs (AMD EPYC).", "r²SCAN+rVV10 single point in our DFT code, with a search for lower electronic states, 2 runs (296 atoms): 566 to 616 s each on 16 vCPUs (AMD EPYC).", "r²SCAN+rVV10 relaxation of a molecule in our DFT code, with the learned potential PET-MAD choosing the steps (2 atoms): 22 s on 8 vCPUs (Intel Xeon).", "r²SCAN+rVV10 single point of a molecule in our DFT code, with a search for lower electronic states (2 atoms): 41 s on 8 vCPUs (Intel Xeon).", "rev-vdW-DF2 single point of a molecule in our DFT code, with a search for lower electronic states (2 atoms): 17 s on 8 vCPUs (AMD EPYC).", "RPBE single point of a molecule in our DFT code, with a search for lower electronic states (2 atoms): 10 s on 8 vCPUs (Intel Xeon).", "HSE06-D3(BJ) single point of a molecule in our DFT code, with a search for lower electronic states (2 atoms): 15 s on 8 vCPUs (AMD EPYC).", "rev-vdW-DF2 single point in our DFT code, with a search for lower electronic states (296 atoms): 152 s on 32 vCPUs (AMD EPYC).", "RPBE single point in our DFT code, with a search for lower electronic states (296 atoms): 255 s on 16 vCPUs (AMD EPYC).", "HSE06-D3(BJ) single point in our DFT code, with a search for lower electronic states (296 atoms): 48 s on one H200.", "rev-vdW-DF2 single points on 3 structures in our DFT code, with a search for lower electronic states (296 atoms): 777 s on 32 vCPUs (AMD EPYC).", "RPBE single points on 3 structures in our DFT code, with a search for lower electronic states (296 atoms): 1,673 s on 16 vCPUs (AMD EPYC).", "HSE06-D3(BJ) single points on 3 structures in our DFT code, with a search for lower electronic states (296 atoms): 209 s on one H200.", "r²SCAN+rVV10 force constants by finite differences in our DFT code, 4 runs (294 to 296 atoms): 2,147 to 13,641 s each on 16 vCPUs (AMD EPYC, Intel Xeon).", "r²SCAN+rVV10 force constants by finite differences in our DFT code (2 atoms): 32 s on 8 vCPUs (AMD EPYC).", "single points of a molecule or a capped cluster in HSE06-D3(BJ), ωB97M-V, r²SCAN+rVV10, in a triple-zeta basis, in our DFT code, 4 runs (2 to 23 atoms): 6 to 45 s each on 8 vCPUs (AMD EPYC).", "CCSD(T) of a molecule or a capped cluster in a triple-zeta basis, with MP2 in a quadruple-zeta one, in our DFT code, 3 runs (23 atoms): 75 to 694 s each on 32 vCPUs (AMD EPYC, Intel Xeon).", "CCSD(T) of a molecule or a capped cluster in a triple-zeta basis, with MP2 in a quadruple-zeta one, in our DFT code (2 atoms): 6 s on 8 vCPUs (AMD EPYC)."]}